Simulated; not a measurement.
{"formula": "Pd2CuZn5", "space_group": "I4/mmm", "property": "orbital make-up of the electronic states", "method": {"name": "r²SCAN, with Löwdin's projections of the states", "program": "our DFT code", "known_error": "In our tests on 61 crystals, our DFT code and VASP agreed within 0.05 eV on a centre and 1 point on a share nine times in ten, but another choice of orbitals often changes a share by 10 to 60% of itself, and typically moves a centre by 0.1 eV, or by 0.3 for an early metal's d and 0.7 for a metal's p."}, "notes": ["Our DFT code projects the states on free atoms' orbitals, made orthogonal by Löwdin's method, and our own script averages over energy, so counts and shares are approximate.", "A shell's centre is the mean energy of the middle 80% of its filled states, over all its element's atoms, and its marks are the means around their 10% and 90% points. Its count includes its share of the bonds, so a formally empty shell has one too.", "In our tests against measurement (in arXiv:1505.05245 and arXiv:2007.11150), r²SCAN put the d states of Zn and Cd 1.6 to 3.2 eV too high.", "Energies are from the Fermi level, and states are counted down to −12 eV, or −17 for Zn 3d. A shell may have gaps between its marks, so its centre is a mean and needn't be a level. Weight in a distant band can pull a mark far out, and the centre too.", "Densities of states are of both spins, and are converged to about 5%, except beside narrow peaks and in dips. Those at the Fermi level are averaged over about 0.1 eV, so beside a steep edge they take in its tail."], "caution": "Some of these results are doubtful; see the notes after them.", "structure": {"cell": {"a": 4.322, "c": 11.651}, "sites": [["Pd", "4e", 0, 0, 0.2507], ["Cu", "2a", 0, 0, 0], ["Zn", "2b", 0, 0, 0.5], ["Zn", "8g", 0, 0.5, 0.1229]], "relaxed_in": "r²SCAN", "starting_structure": "a calculated one from the Alexandria database"}, "values": {"filled_shells": {"Pd 4d": {"electrons_per_atom": 9.6, "centre_eV": -3.34, "lower_mark_eV": -5.5, "upper_mark_eV": -1.9}, "Cu 3d": {"electrons_per_atom": 9.8, "centre_eV": -3.34, "lower_mark_eV": -4.3, "upper_mark_eV": -2.6}, "Zn 3d": {"electrons_per_atom": 10.0, "centre_eV": -7.72, "lower_mark_eV": -8.4, "upper_mark_eV": -7.1}}, "states_at_the_fermi_level_per_eV_per_atom": 0.28, "mean_states_per_eV_per_atom_in_ranges_from_the_fermi_level": {"−1.5 to 0 eV": 0.33, "−0.3 to 0 eV": 0.29, "0 to 0.3 eV": 0.27, "0 to 1.5 eV": 0.25}, "shares_at_the_fermi_level_percent": {"Pd 4d": 18, "Cu 3d": 3, "Zn 3d": 1, "the rest": 77}, "states_at_the_fermi_level_per_eV_per_atom_of_its_element": {"Pd 4d": 0.21, "Cu 3d": 0.071, "Zn 3d": 0.007}}, "ground_state": {"method": "r²SCAN", "program": "our DFT code", "energy_above_hull_meV_per_atom": 53, "magnetic_order": "none"}, "notes_on_the_results": {"notes": ["Within 1.5 eV of the Fermi level the density of states, per eV and atom and averaged over about 0.1 eV, is highest (0.43) at −1.20 eV. Within 1.5 eV of the Fermi level it is lowest (0.23) at +0.95 eV.", "The rest of the states lies in shells that aren't named, such as most elements' outer s, or in no orbital, as between the atoms. At the Fermi level it is so large that the named shells are a poor description. Most metals' empty p shells aren't projected on, so their neighbours' counts and shares take in part of that weight."]}, "run_times": {"this_property": ["Our DFT code, r²SCAN single point with density of states (8 atoms, 9×9×9 k-mesh, 16×16×16 k-mesh for the density of states): 16 s on 16 vCPUs (AMD EPYC)."]}}